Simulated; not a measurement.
{"formula": "NiPtCuIn", "space_group": "F-43m", "property": "optical response and colour of a metal", "method": {"name": "r²SCAN", "program": "dft", "known_error": "In our tests on 21 metals, its reflectance near 633 nm missed the measured one by 4 percentage points in the median, but by 19 to 28 in copper, TiN and AuAl₂, and in an earlier test by 38 in VN."}, "notes": ["The spectrum is that of independent particles, without local fields or spin–orbit coupling. The free electrons' damping isn't calculated, but taken as 0.1 eV. The transitions between bands are smeared by 0.1 eV, and their lifetimes, which would smooth peaks and dips, are left out.", "A reflectance is a flat surface's at normal incidence, and the colour is that of its mirror reflection in daylight. They and ε are means over polarisations. The film is free-standing and has that mean ε, and the sunlight is AM1.5G. The sphere is far smaller than the wavelength, and a value for a range is a mean over photon energy.", "r²SCAN puts the filled d bands of Cu too high, so any transitions from them begin too low, in a true metal by some tenths of an eV.", "The lowest plasmon is taken as the first energy at which ε₁ rises through zero with an ε₂ under 2, or under 5 if that zero is sharp. The strongest peak of energy loss can lie far higher. Over 8 eV ε₁ often grazes zero, so the plasmon can be many eV wide, and another zero could have counted. Its energy hasn't been tested against measurement."], "values": {"unscreened_plasma_energy_of_free_electrons_eV": 6.95, "lowest_plasmon_eV": 13.12, "interband_onset_eV": null, "reflectance_percent": {"450 nm": 53, "550 nm": 56, "633 nm": 57, "650 nm": 58}, "permittivity_at_633_nm": {"ε1": -5.2, "ε2": 15}, "interband_ε2": {"0.5 eV": 18, "0.75 eV": 14, "1 eV": 16, "1.25 eV": 13, "1.5 eV": 13, "2 eV": 14, "3 eV": 8.3, "5 eV": 8.5}, "plasmonic_quality_−ε1/ε2_at_633_nm": 0.35, "colour_CIELAB": {"L*": 80, "a*": -1, "b*": 3, "C*": 3}, "sunlight_absorbed_by_an_opaque_piece_percent": 34, "daylight_through_a_10_nm_film_percent": 29, "absorption_of_a_small_sphere_in_water_um2_per_um3": {"400 to 700 nm": 23, "700 to 1350 nm": 6.3}, "mean_interband_ε2_from_800_to_2500_nm": 14}, "structure": {"cell": {"a": 6.096}, "sites": [["Ni", "4a", 0, 0, 0], ["Pt", "4c", 0.25, 0.25, 0.25], ["Cu", "4b", 0.5, 0.5, 0.5], ["In", "4d", 0.75, 0.75, 0.75]], "relaxed_in": "r²SCAN", "starting_structure": "a calculated one from the Open Quantum Materials Database"}, "ground_state": {"method": "r²SCAN", "program": "dft", "energy_above_hull_meV_per_atom": 119, "magnetic_order": "none"}, "notes_on_the_results": {"notes": ["The mean ε₁ first rises through zero at 3.63 eV, but with an ε₂ of 7.0 that is too damped to count as a plasmon. The lowest zero that is sharp, or has little loss, is the plasmon at 13.12 eV.", "Up to 8 eV, the mean ε₂ of the transitions between bands has a local peak of 8.6 at 5.0 eV. It is already over 1 at 0.3 eV, the lowest energy that is looked at, so no onset is given. A clear window, in which it stays under 1 just above the plasmon, is looked for only where the plasmon lies under 5 eV.", "Between 0.5 and 5 eV, a small sphere of it in water absorbs with its most prominent peak at 4.00 eV, where its cross-section for each volume is 49 μm² per μm³ and ε is 0.35 + 6.5i. The sphere's plasmon needs ε₁ near −3.5 and a small ε₂."]}, "run_times": {"this_property": ["r²SCAN single point with independent-particle optics (4 atoms, 1,024 k-points, 65 bands, k·p interpolation between the k-points): 18 s on 4 vCPUs (AMD EPYC)."]}}